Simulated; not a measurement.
{"formula": "CrS6F2", "space_group": "C2/m", "property": "orbital make-up of the electronic states", "method": {"name": "r²SCAN+rVV10, with Löwdin's projections of the states", "program": "our DFT code", "known_error": "In our tests on 61 crystals, our DFT code and VASP agreed within 0.05 eV on a centre and 1 point on a share nine times in ten, but another choice of orbitals often changes a share by 10 to 60% of itself, and typically moves a centre by 0.1 eV, or by 0.3 for an early metal's d and 0.7 for a metal's p."}, "notes": ["Our DFT code projects the states on free atoms' orbitals, made orthogonal by Löwdin's method, and our own script averages over energy, so counts and shares are approximate.", "A shell's centre is the mean energy of the middle 80% of its filled states, over all its element's atoms, and its marks are the means around their 10% and 90% points. Its count includes its share of the bonds, so a formally empty shell has one too.", "What a shell has below the lowest energy that is counted, as in the 2s bands of N, O and F, is left out, so its count can be short.", "Energies are from the valence-band top, and states are counted down to −12 eV. A shell may have gaps between its marks, so its centre is a mean and needn't be a level. Weight in a distant band can pull a mark far out, and the centre too.", "The shares of the highest filled and the lowest empty state are means over any states that are degenerate with them. Those within 0.3 eV can differ, since a flatter band nearby can outweigh that state.", "The rest of the states lies in shells that aren't named, such as most elements' outer s, or in no orbital, as between the atoms. Most metals' empty p shells aren't projected on, so their neighbours' counts and shares take in part of that weight.", "The remaining notes are on the crystal's structure and ground state.", "Without a U, the gap in r²SCAN+rVV10 of a compound with moments on an open d shell can be several times too narrow.", "r²SCAN+rVV10 can choose the wrong magnetic order, or give one to a crystal that really has none."], "values": {"filled_shells": {"Cr 3d": {"electrons_per_atom": 4.3, "centre_eV": -1.92, "lower_mark_eV": -5.8, "upper_mark_eV": -0.3}, "S 3p": {"electrons_per_atom": 3.7, "centre_eV": -4.38, "lower_mark_eV": -7.5, "upper_mark_eV": -1.5}, "F 2p": {"electrons_per_atom": 5.7, "centre_eV": -5.48, "lower_mark_eV": -6.7, "upper_mark_eV": -4.0}}, "shares_within_0.3_eV_of_the_valence_band_top_percent": {"Cr 3d": 63, "S 3p": 24, "F 2p": 3, "the rest": 10}, "shares_within_0.3_eV_of_the_conduction_band_bottom_percent": {"Cr 3d": 43, "S 3p": 34, "F 2p": 6, "the rest": 16}, "shares_of_the_highest_filled_state_percent": {"Cr 3d": 54, "S 3p": 29, "F 2p": 4, "the rest": 13}, "shares_of_the_lowest_empty_state_percent": {"S 3p": 62, "Cr 3d": 4, "F 2p": 1, "the rest": 34}}, "structure": {"cell": {"a": 9.183, "b": 10.55, "c": 3.444, "beta": 87.29}, "sites": [["Cr", "2a", 0, 0, 0], ["S", "4i", 0.2965, 0, 0.8929], ["S", "8j", 0.1022, 0.3439, 0.8658], ["F", "4h", 0, 0.1114, 0.5]], "relaxed_in": "r²SCAN+rVV10", "starting_structure": "a calculated one from the Alexandria database"}, "ground_state": {"method": "r²SCAN+rVV10", "program": "our DFT code", "energy_above_hull_meV_per_atom": 314, "magnetic_order": "antiferromagnetic"}, "run_times": {"this_property": ["Our DFT code, r²SCAN+rVV10 single point with density of states (18 atoms, 5×5×5 k-mesh, 8×8×8 k-mesh for the density of states, spin-polarised): 41 s on 16 vCPUs (AMD EPYC)."]}}